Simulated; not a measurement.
{"formula": "SbI3Br2Cl6", "space_group": "P-1", "property": "relaxed structure and formation energy", "method": {"name": "r²SCAN+rVV10", "program": "dft", "known_error": "On crystals of molecules or chains in our tests, it missed measured formation enthalpies by 0.07 eV per atom and volumes by 3% on average. Its competing phases and elements may have used any of our builds. Put on one zero, their energies agreed within 0.13 meV per atom in nine of ten, but about one magnetic run in fifty ended in another state."}, "notes": ["The values with spin–orbit coupling rest on a further run, with no atom moved. All the others leave it out.", "The hull is built from a list of measured and predicted phases of these elements, in the same method. Most of those were relaxed by a learned potential and then loosely by DFT, which in a few left the potential's cell as it was.", "The cohesive energy is relative to free atoms, and not to free molecules.", "A label such as I1 counts that element's sites, in the structure's order.", "Our list of phases has no other structure of this formula, so none was compared."], "caution": "Some of these results are doubtful; see the notes after them.", "structure": {"cell": {"a": 7.147, "b": 7.251, "c": 7.714, "alpha": 88.02, "beta": 96.68, "gamma": 98.41}, "sites": [["Sb", "1a", 0, 0, 0], ["I", "1g", 0, 0.5, 0.5], ["I", "2i", 0.3346, 0.7312, 0.6709], ["Br", "2i", 0.489, 0.2491, 0.5933], ["Cl", "2i", 0.098, 0.0237, 0.3017], ["Cl", "2i", 0.1539, 0.7212, 0.994], ["Cl", "2i", 0.2881, 0.1945, 0.9431]], "relaxed_in": "r²SCAN+rVV10", "before_relaxation": {"source": "a calculated one from the Materials Project", "space_group": "P-1", "cell": {"a": 7.668, "b": 8.039, "c": 8.088, "alpha": 93.24, "beta": 92.42, "gamma": 102.05}, "sites": [["Sb", "1a", 0, 0, 0], ["I", "1g", 0, 0.5, 0.5], ["I", "2i", 0.3154, 0.7348, 0.6596], ["Br", "2i", 0.4924, 0.2545, 0.5896], ["Cl", "2i", 0.0906, 0.0281, 0.2871], ["Cl", "2i", 0.1382, 0.7471, 0.9694], ["Cl", "2i", 0.2768, 0.1852, 0.9426]]}}, "values": {"formation_energy_eV_per_atom": -0.527, "energy_above_hull_meV_per_atom": 0, "cohesive_energy_eV_per_atom": 2.03, "band_gap_eV": 1.32, "gap_is_direct": false, "least_direct_gap_eV": 1.34, "density_g_per_cm3": 3.7, "volume_Å3_per_atom": 32.73, "magnetic_order": "none", "formation_energy_with_spin_orbit_eV_per_atom": -0.527, "band_gap_with_spin_orbit_eV": 1.27, "least_direct_gap_with_spin_orbit_eV": 1.29, "dimensions_of_bonding": 0, "is_polar": false, "nearest_neighbours_Å": {"Sb–Cl": 2.36, "I–Br": 2.51, "I–I": 2.92}, "neighbours": {"Sb": "6 Cl (2 at 2.36, 2 at 2.40 and 2 at 2.44 Å) [SbCl₆ octahedron]", "I1": "2 I at 2.92 Å (180° apart)", "I2": "1 Br at 2.51 Å, 1 I at 2.92 Å and 1 Cl at 2.93 Å", "Br": "1 I at 2.51 Å", "Cl1 and Cl3": "1 Sb at 2.36 to 2.40 Å", "Cl2": "1 Sb at 2.44 Å and 1 I at 2.93 Å (Sb–Cl–I 108°)"}, "lowest_mixture_of_other_formulas": [{"formula": "IBr", "space_group": "Cmcm", "share_of_atoms": 0.333, "formation_energy_eV_per_atom": -0.07, "structure_is_from": "the Materials Project"}, {"formula": "SbCl5", "space_group": "P2_1/c", "share_of_atoms": 0.333, "formation_energy_eV_per_atom": -0.907, "structure_is_from": "the Materials Project"}, {"formula": "SbI3Cl8", "space_group": "P-1", "share_of_atoms": 0.333, "formation_energy_eV_per_atom": -0.596, "structure_is_from": "the Materials Project"}], "energy_above_that_mixture_meV_per_atom": -3}, "measured": ["Measured at an unlisted temperature: a = 7.132 Å, b = 7.220 Å, c = 7.752 Å, α = 87.98°, β = 97.01° and γ = 98.87° (Pohl and Saak, Zeitschrift für Naturforschung B 36, 283, 1981; COD 7222892). The relaxed volume is 0.3% larger. In the measured cell, the relaxed fractional coordinates put every atom within 0.04 Å of its measured place."], "notes_on_the_results": {"notes": ["DFT reaches this structure both by itself and after a learned potential has taken the relaxation's first steps. No distortion of lower symmetry was looked for, except any that an order of spins or orbitals brings, so the crystal may be unstable against one.", "The strongest bonds, judged by their lengths, form separate SbCl₆ and I₃Br₂ groups, and the shortest contact between those is I–Cl at 2.93 Å.", "The formation energy is relative to rhombohedral Sb, solid I₂, solid Br₂ and Cl₂ molecules.", "No moments survive from a start with parallel spins.", "The band gap is indirect, from a point near k = (0.21, 0.12, −0.07) to a point near k = (−0.12, 0.02, 0.12). At their nearest, the two edges' k-points lie 0.17 Å⁻¹ apart. The least direct gap lies at a point near k = (0.19, 0.08, −0.12). Here k is in the reciprocal axes of the conventional cell.", "In our tests on crystals of molecules, so narrow a gap in r²SCAN+rVV10 was typically 25 to 40% narrower than HSE06's, which may itself be too narrow."]}, "run_times": {"relaxation_and_ground_state": ["r²SCAN+rVV10 single point, 2 runs (12 atoms, spin-polarised): 8 s (24 k-points) and 8 s (3×3×3 k-mesh) on 16 vCPUs (AMD EPYC).", "r²SCAN+rVV10 single point (12 atoms, 3×3×3 k-mesh): 11 s on 4 vCPUs (AMD EPYC).", "r²SCAN+rVV10 relaxation, 5 runs (12 atoms): from 7 s (36 k-points, 2 steps) to 13 s (24 k-points, 10 steps) on 16 vCPUs, summing to 51 s.", "r²SCAN+rVV10 single point with band energies, 3 runs (12 atoms, 36 k-points): from 7 s (bands at 30 k-points) to 13 s (bands at 106 k-points) on 16 vCPUs, summing to 28 s.", "r²SCAN+rVV10+SOC single point with band energies (12 atoms, 3×3×3 k-mesh, bands at 16 k-points): 17 s on 16 vCPUs (Intel Xeon).", "Together these used 31 vCPU-minutes."]}}